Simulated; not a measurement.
{"formula": "Ga4Sb3As", "space_group": "P-43m", "property": "point defect", "of": {"defect": "O on As's site"}, "method": {"name": "DD-RSH-CAM supercell at one k-point, with the atoms held where r²SCAN+rVV10 left them after a search in PBEsol, and corrected for its size", "program": "Our DFT code for the hybrid's energies, with VASP 6.6.1 for the search and the defect's orbitals, our DFT code for the band gap and the permittivities, and pydefect 0.10.1 for the correction", "known_error": "Seventeen donors' levels were 0.19 eV from measured ones on average, but the six deeper than 0.1 eV were 0.4 off and the worst 1.7. Those checks against measurement, and any on this hybrid's levels in the notes, took its energies from VASP, and weren't repeated with our DFT code's, which are used here."}, "notes": ["Those differ slightly, which adds to the error of any difference between the runs, and can by itself fail a check.", "Charges from +1 to −1 were calculated, in a supercell of 48 atoms whose images lie 10.4 Å apart. There, at one mean-value k-point, away from Γ, VASP relaxed nine defect structures with PBEsol, and then, with r²SCAN+rVV10, the best at each charge that the defect held. A relaxation stops, often at its first step in the second functional, once it is predicted to gain under 4 meV more in the first or 8 meV in the second, and that gain is counted. One that runs out of steps may have up to 50 meV left. The size correction (after Kumagai and Oba) uses a static permittivity of 14.5, from our DFT code's perturbation theory with r²SCAN. That functional gives this crystal a direct gap of only 0.37 eV, so the permittivity is a rough one, from a coarse k-mesh that avoids the points of high symmetry.", "Only the nearest neighbours are listed, so longer bonds may be left out.", "The remaining notes are on the crystal's structure and ground state.", "With spin–orbit coupling a gap in r²SCAN+rVV10 is usually too narrow, so it needn't be nearer the real one than the gap without."], "caution": "Some of these results are doubtful; see the notes after them.", "structure": {"cell": {"a": 5.993}, "sites": [["Ga", "4e", 0.241, 0.241, 0.241], ["Sb", "3c", 0, 0.5, 0.5], ["As", "1a", 0, 0, 0]], "relaxed_in": "r²SCAN+rVV10", "starting_structure": "an ordered model of a disordered alloy, made by putting other elements into a structure from the Materials Project or the Crystallography Open Database and relaxing it with the learned potential PET-OMat"}, "values": {"host_band_gap_eV": 0.47, "stable_charges": [1, 0, -1], "transition_levels": [{"charges": "+1/0", "above_valence_band_eV": 0.29, "below_conduction_band_eV": 0.18}, {"charges": "0/-1", "above_valence_band_eV": 0.29, "below_conduction_band_eV": 0.18}]}, "ground_state": {"method": "r²SCAN+rVV10", "program": "our DFT code", "energy_above_hull_meV_per_atom": 24, "magnetic_order": "none"}, "notes_on_the_results": {"notes": ["VASP then ran DD-RSH-CAM on three of the defect's structures and on the perfect cell, with the atoms held. Those are the states that were stable in r²SCAN or might become so, and the hybrid hasn't tested any other charge. The valence-band top is the perfect cell's highest level, moved by r²SCAN's step from its k-point to the true top, and the gap of 0.5 eV is DD-RSH-CAM's by our DFT code. Spin–orbit coupling is left out, and may narrow that gap by up to a few tenths of an eV. DD-RSH-CAM's share of exact exchange falls from 100% at short range to 7% at long range, which is the inverse of the crystal's electronic permittivity, and is half way between at 0.4 Å. Our DFT code then ran each of VASP's DD-RSH-CAM supercells again, with its own PAW files, starting from VASP's spins, and sought no other spin. The hybrid's energies and forces, the potentials for its size corrections and the perfect cell's levels are all our DFT code's. VASP's runs give only the shapes and heights of the defect's orbitals, which decide whether a state counts, and the atoms' shares of the spin.", "As the Fermi level rises through the gap, the defect's charge goes from +1 to 0, then −1. (+1/0) lies 0.29 eV above the valence-band top and 0.18 eV below the conduction-band bottom. (0/−1) lies 0.29 eV above the valence-band top and 0.18 eV below the conduction-band bottom.", "Counting from the valence-band top, the study from r²SCAN+rVV10's energies, in HSE06's gap of 0.5 eV, has (+1/0) at 0.23 eV; (0/−1) at 0.30 eV. That puts (+1/0) 0.24 eV and (0/−1) 0.17 eV below HSE06's conduction-band bottom.", "At a charge of +1, it has 4 Ga at 2.16 to 2.21 Å, where As had 4 Ga at 2.50 Å. At a charge of 0, with one unpaired electron and 36% of the atoms' spin on four Ga, it has 4 Ga at 2.15 to 2.19 Å, where As had 4 Ga at 2.50 Å. At a charge of −1, it has 3 Ga at 2.02 Å, where As had 4 Ga at 2.50 Å, and lies 0.7 Å off the site.", "The charge 0 is stable by only 0.01 eV, which is within this method's error, so it may not be stable at all.", "The remaining notes are on the crystal's structure and ground state.", "In r²SCAN+rVV10, a gap as narrow as this crystal's is often half the real one, or less."]}, "run_times": {"this_property": ["Our DFT code, r²SCAN DFPT permittivity and Born charges with their ground state (8 atoms, 256 k-points, 256-point k-mesh for the density and further k-points of its own for the field's response): 31 s on 16 vCPUs (AMD EPYC).", "Our DFT code, RPA@r²SCAN dielectric matrix at one q-point with its ground state (8 atoms, 4 k-points, 898 empty bands, 150 eV screening cutoff): 12 s on 16 vCPUs (AMD EPYC).", "Our DFT code, DD-RSH-CAM single point (8 atoms, 5×5×5 k-mesh): 49 s on 16 vCPUs (AMD EPYC).", "Our DFT code, DD-RSH-CAM's screened stand-in single point with band energies, 2 runs (8 atoms, 5×5×5 k-mesh): 56 s (bands at 2 k-points) and 84 s (bands at 3 k-points) on 16 vCPUs (AMD EPYC).", "Our DFT code, r²SCAN single point, 2 runs (8 atoms): 6 s (54 k-points) and 9 s (256 k-points) on 4 vCPUs (AMD EPYC).", "Our DFT code, r²SCAN single point with band energies, 4 runs (8 atoms): from 7 s (108 k-points, bands at 3 k-points) to 15 s (108 k-points, bands at 51 k-points) on 4 vCPUs (AMD EPYC), summing to 39 s.", "Our DFT code, HSE06 single point with band energies, 2 runs (8 atoms, 5×5×5 k-mesh): 58 s (bands at 3 k-points) and 59 s (bands at 1 k-point) on 16 vCPUs (AMD EPYC).", "Our DFT code, r²SCAN DFPT permittivity and Born charges with their ground state (8 atoms, 54 k-points): 1.9 min on 4 vCPUs (AMD EPYC).", "Our DFT code, r²SCAN DFPT Γ-point phonons with their ground state (8 atoms, 54 k-points): 10 min on 4 vCPUs (AMD EPYC).", "pydefect, finite-size charge corrections, 12 runs: 2 to 3 s each on 4 vCPUs, summing to 29 s.", "Our DFT code, DD-RSH-CAM single point of a supercell, 4 runs (48 atoms, 1 k-point): from 3.5 min to 6.5 min (spin-polarised) on 4 vCPUs (Intel Xeon), summing to 19 min.", "Its runs, timed or not, include those on the perfect crystal, and the semilocal search for the defect's structures."]}}